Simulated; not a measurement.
{"property": "binding energies and charge levels of a defect pair", "host": "monoclinic HfO₂", "formula": "HfO2", "space_group": "P2_1/c", "defect": "C on a site of O next to an interstitial Li", "symbol": "C_O–Li_i", "method": "The defects' values and the gaps are calculated by DFT, and not measured. The main ones are the hybrid HSE06's, with PBE0's and r²SCAN's beside them where those were obtained. The program is the DFT code, a plane-wave PAW code, at 420 eV, with one mean-value k-point in each supercell. In every functional the cell is held at r²SCAN's lattice, and the host's sites and the distances between them are r²SCAN's. At each charge r²SCAN relaxed many starts in the small cell (sites, bonds made or broken, spins and random moves), and the best of those in the main cell. HSE06 then relaxed the best few at the charges that might be stable, with further starts where a carrier might settle on one atom. PBE0, whose gap is wider, relaxed HSE06's lowest states again. Charged cells have Kumagai and Oba's correction (Phys. Rev. B 89, 195205), by our own code, with the static permittivity. Band edges are the perfect crystal's in the same functional, a hybrid's from a coarse mesh plus r²SCAN's change to a fine one, and they aren't shifted to the measured gap. As a check of the size, r²SCAN's lowest structures were relaxed again in the large cell. There is no spin–orbit coupling, dispersion term or vibrational energy. Each run's spin is collinear and fixed. Open shells with no net spin were tried only on dangling bonds in a covalent crystal, or where some moments had turned over by themselves. Holes on separate anions were mostly tried only with parallel spins, so their net spin is undecided.", "known_error": "Against 60 measured levels of pairs, most of them in Si and none a deep one in an oxide, this method's HSE06 missed by 0.09 eV on average and by at most 0.42, so close levels or spins may be in the wrong order, and 14 of the 60 came out metastable or at or beyond a band's edge. Against 18 measured binding energies HSE06 missed by 0.21 eV on average and by at most 0.74, nearly always binding too strongly. Other functionals' values weren't checked against measurements. Levels in wide-gap oxides and nitrides are probably less sure, since they move with the share of exact exchange. The large cell moved about 95% of r²SCAN's levels and bindings by 0.09 eV or less, though it tends to move a layered host's further. Searching 61 defects again, with three times the random moves, found a lower state in HSE06 for 5 of them, by 0.2 to 0.5 eV, and at 7 of 183 stable charges.", "definitions": "The two parts are nearest neighbours of their kinds of site, and an interstitial lies beside its partner or on an atom beside it. A binding energy is the separate parts' energy less the pair's, so it's positive where they attract. At a fixed charge the parts share it in the cheapest way that their counted states allow, which may leave a hole (h⁺) or an electron (e⁻) to the crystal. At a given Fermi level each has its own stable charge, and electrons come and go at that level. A neutral defect is the lowest of its neutral state and its charged ones with their carriers given to the crystal, at the band's edge or self-trapped. Each charge has the lowest sites, shape and spin that were found for it, so a level may join states on unlike sites. Levels are thermodynamic. Stable charges, structures and unlabelled values are HSE06's. A level at or just beyond an edge is of a localised state, and may lie inside the real gap, above all where HSE06's is too narrow. Another functional's values are for the same charges, from its own valence band, and may lie outside its own gap. They're left out where no such state was obtained in it, or its lowest isn't counted. A state isn't counted if a carrier has over 30% of its weight spread on the far half of the atoms, so shallow, hydrogen-like levels are missing, and such a donor or acceptor shows as charged across the gap. Nor is one in which the host breaks down at an extreme charge, by joining its anions with more holes than the parts bring or by further atoms leaving their sites, though most that have a milder charge's shape do count, as do most pairs with v_O at +2. Such states weren't searched in full. A state's energy is its cell's less the perfect cell's, with its electrons exchanged at the valence band's top and no reservoir for its atoms. Its nearest atoms are in Å from its middle. An atom's moment is the spin in its share of the cell, which can be a neighbour's dangling bond's. A small v is a vacancy.", "notes_with_values_in_HSE06_unless_they_name_another_method": ["Some of these results are doubtful; see the notes after them."], "band_gap_eV": {"HSE06": 5.69, "PBE0": 6.45, "r2SCAN": 4.59}, "binding_energies": {"at_fixed_charge": [{"reaction": "C_O(+6) + Li_i(+1) → C_O–Li_i(+7)", "binding_eV": {"HSE06": -0.9, "PBE0": -0.9, "r2SCAN": -0.89, "r2SCAN_in_the_large_cell": -0.82}}, {"reaction": "C_O(+4) + Li_i(+1) → C_O–Li_i(+5)", "binding_eV": {"HSE06": -0.46, "PBE0": -0.46, "r2SCAN": -0.46, "r2SCAN_in_the_large_cell": -0.46}}, {"reaction": "C_O(0) + Li_i(+1) → C_O–Li_i(+1)", "binding_eV": {"HSE06": 0.48, "PBE0": 0.48, "r2SCAN": 0.36, "r2SCAN_in_the_large_cell": 0.37}}, {"reaction": "C_O(-1) + Li_i(+1) → C_O–Li_i(0)", "binding_eV": {"HSE06": 0.7, "PBE0": 0.7, "r2SCAN": 0.66, "r2SCAN_in_the_large_cell": 0.67}}, {"reaction": "C_O(-2) + Li_i(+1) → C_O–Li_i(-1)", "binding_eV": {"HSE06": 0.84, "PBE0": 0.84, "r2SCAN": 0.78, "r2SCAN_in_the_large_cell": 0.81}}], "by_fermi_level_in_HSE06": [{"fermi_level": "the host's own trapped hole's", "reaction": "C_O(+6) + Li_i(+1) → C_O–Li_i(+7)", "binding_eV": {"HSE06": -0.9}}, {"fermi_level": "mid-gap", "reaction": "C_O(+3) + Li_i(+1) + 5 e⁻ → C_O–Li_i(-1)", "binding_eV": {"HSE06": 0.42}}, {"fermi_level": "the conduction band's bottom", "reaction": "C_O(-2) + Li_i(-1) → C_O–Li_i(-1) + 2 e⁻", "binding_eV": {"HSE06": 0.3}}], "between_neutral_defects_in_HSE06": {"binding_eV": {"HSE06": 3.26}, "with_their_carriers_in_the_crystal": []}}, "stable_charges_in_HSE06": [7, 5, 1, 0, -1], "charge_transition_levels": [{"transition": "(+7/+5)", "above_valence_band_eV": {"HSE06": 1.84, "PBE0": 2.22, "r2SCAN": 1.04, "r2SCAN_in_the_large_cell": 1.08}, "below_conduction_band_in_HSE06_eV": 3.84}, {"transition": "(+5/+1)", "above_valence_band_eV": {"HSE06": 2.62, "PBE0": 3.01, "r2SCAN": 1.83, "r2SCAN_in_the_large_cell": 1.84}, "below_conduction_band_in_HSE06_eV": 3.06}, {"transition": "(+1/0)", "above_valence_band_eV": {"HSE06": 2.65, "PBE0": 3.02, "r2SCAN": 1.7, "r2SCAN_in_the_large_cell": 1.7}, "below_conduction_band_in_HSE06_eV": 3.04}, {"transition": "(0/-1)", "above_valence_band_eV": {"HSE06": 2.82, "PBE0": 3.22, "r2SCAN": 2.13, "r2SCAN_in_the_large_cell": 2.13}, "below_conduction_band_in_HSE06_eV": 2.86}], "levels_of_metastable_charges_between": [{"transition": "(+7/+6)", "above_valence_band_eV": {"HSE06": 2.61, "r2SCAN": 1.81}, "below_conduction_band_in_HSE06_eV": 3.08}, {"transition": "(+6/+5)", "above_valence_band_eV": {"HSE06": 1.08, "r2SCAN": 0.28}, "below_conduction_band_in_HSE06_eV": 4.6}, {"transition": "(+5/+4)", "above_valence_band_eV": {"HSE06": 2.69, "r2SCAN": 1.81}, "below_conduction_band_in_HSE06_eV": 3.0}, {"transition": "(+4/+3)", "above_valence_band_eV": {"HSE06": 2.6, "r2SCAN": 1.83}, "below_conduction_band_in_HSE06_eV": 3.08}, {"transition": "(+3/+2)", "above_valence_band_eV": {"HSE06": 2.63, "r2SCAN": 1.79}, "below_conduction_band_in_HSE06_eV": 3.06}, {"transition": "(+2/+1)", "above_valence_band_eV": {"HSE06": 2.57, "r2SCAN": 1.9}, "below_conduction_band_in_HSE06_eV": 3.12}], "levels_at_or_just_beyond_an_edge_in_HSE06": [{"transition": "(-1/-3)", "above_valence_band_eV": {"HSE06": 5.86, "PBE0": 6.26, "r2SCAN": 5.02}, "below_conduction_band_in_HSE06_eV": -0.17, "below_conduction_band_in_PBE0_eV": 0.19}], "parts_alone": {"C_O": {"stable_charges_in_HSE06": [6, 4, 3, 1, -2], "charge_transition_levels": [{"transition": "(+6/+4)", "above_valence_band_eV": {"HSE06": 2.06, "PBE0": 2.44, "r2SCAN": 1.26, "r2SCAN_in_the_large_cell": 1.26}, "below_conduction_band_in_HSE06_eV": 3.62}, {"transition": "(+4/+3)", "above_valence_band_eV": {"HSE06": 2.62, "PBE0": 3.0, "r2SCAN": 1.74, "r2SCAN_in_the_large_cell": 1.76}, "below_conduction_band_in_HSE06_eV": 3.07}, {"transition": "(+3/+1)", "above_valence_band_eV": {"HSE06": 2.87, "PBE0": 3.25, "r2SCAN": 2.06, "r2SCAN_in_the_large_cell": 2.05}, "below_conduction_band_in_HSE06_eV": 2.82}, {"transition": "(+1/-2)", "above_valence_band_eV": {"HSE06": 2.97, "PBE0": 3.36, "r2SCAN": 2.19, "r2SCAN_in_the_large_cell": 2.2}, "below_conduction_band_in_HSE06_eV": 2.72}], "levels_of_metastable_charges_between": [{"transition": "(+6/+5)", "above_valence_band_eV": {"HSE06": 2.76, "r2SCAN": 1.94}, "below_conduction_band_in_HSE06_eV": 2.93}, {"transition": "(+5/+4)", "above_valence_band_eV": {"HSE06": 1.36, "r2SCAN": 0.58}, "below_conduction_band_in_HSE06_eV": 4.32}, {"transition": "(+3/+2)", "above_valence_band_eV": {"HSE06": 2.95, "PBE0": 3.33, "r2SCAN": 2.12, "r2SCAN_in_the_large_cell": 2.11}, "below_conduction_band_in_HSE06_eV": 2.74}, {"transition": "(+2/+1)", "above_valence_band_eV": {"HSE06": 2.79, "PBE0": 3.17, "r2SCAN": 1.99, "r2SCAN_in_the_large_cell": 1.99}, "below_conduction_band_in_HSE06_eV": 2.9}, {"transition": "(+1/0)", "above_valence_band_eV": {"HSE06": 3.08, "PBE0": 3.48, "r2SCAN": 2.31, "r2SCAN_in_the_large_cell": 2.32}, "below_conduction_band_in_HSE06_eV": 2.61}, {"transition": "(0/-1)", "above_valence_band_eV": {"HSE06": 2.87, "PBE0": 3.24, "r2SCAN": 1.99, "r2SCAN_in_the_large_cell": 2.0}, "below_conduction_band_in_HSE06_eV": 2.82}, {"transition": "(-1/-2)", "above_valence_band_eV": {"HSE06": 2.96, "PBE0": 3.36, "r2SCAN": 2.26, "r2SCAN_in_the_large_cell": 2.28}, "below_conduction_band_in_HSE06_eV": 2.73}]}, "Li_i": {"stable_charges_in_HSE06": [1, -1], "charge_transition_levels": [{"transition": "(+1/-1)", "above_valence_band_eV": {"HSE06": 5.42, "PBE0": 5.82, "r2SCAN": 4.61, "r2SCAN_in_the_large_cell": 4.6}, "below_conduction_band_in_HSE06_eV": 0.27}], "levels_of_metastable_charges_between": [{"transition": "(+1/0)", "above_valence_band_eV": {"HSE06": 5.43, "PBE0": 5.83, "r2SCAN": 4.58, "r2SCAN_in_the_large_cell": 4.58}, "below_conduction_band_in_HSE06_eV": 0.26}, {"transition": "(0/-1)", "above_valence_band_eV": {"HSE06": 5.41, "PBE0": 5.81, "r2SCAN": 4.65, "r2SCAN_in_the_large_cell": 4.63}, "below_conduction_band_in_HSE06_eV": 0.28}]}}, "states": [{"method": "HSE06", "charge": 7, "stable_for_fermi_levels_eV": [0.0, 1.84], "net_spin_μB": 0, "structure": "One O lies between the sites, with 1 C at 1.26 Å, 2 Hf at 2.14 to 2.70 Å and 5 O at 2.20 to 2.75 Å. One Li lies between the sites, with 4 O at 1.78 to 2.06 Å and 4 Hf at 2.57 to 2.74 Å. One C lies between the sites, with 3 O at 1.26 to 1.28 Å and 1 Hf at 2.52 Å. A 3-fold site of O is empty, 1.92 Å from the O, 2.65 Å from the Li and 2.37 Å from the C. A 3-fold site of O is empty, 1.06 Å from the O, 5.41 Å from the Li and 2.05 Å from the C. The two empty sites are 2.83 Å apart.", "energy_eV": {"HSE06": 99.847}, "of_which_Kumagai_Oba_correction_eV": 4.526, "nearest_atoms": ["O -0.16 0.95 -0.55", "Li 0.49 -2.66 2.16", "C 0.01 0.36 -1.65", "O -0.07 1.00 -2.74", "O 0.38 -0.87 -1.71", "O -0.37 -1.37 3.03", "O -0.81 -3.95 2.08", "O 1.96 -3.58 1.18", "O 1.94 -1.04 1.26", "O 1.44 -3.62 3.72", "Hf -2.02 0.44 0.37", "Hf 1.44 3.10 -0.17", "Hf 0.85 0.21 2.53", "Hf -1.32 2.83 -2.43", "Hf 1.47 -2.33 -0.34", "O 0.49 3.55 -2.00", "O -2.65 1.58 -1.32", "O -0.87 1.13 1.91", "Hf 2.12 0.03 -2.98", "Hf 0.79 -5.19 2.39", "O 2.39 1.47 -1.43", "O -0.40 -3.02 -0.49", "O 0.05 4.39 0.54", "O -2.30 -0.99 -1.14", "Hf -2.14 -2.54 2.89", "Hf 3.14 -2.60 2.89"]}, {"method": "HSE06", "charge": 6, "stable_for_fermi_levels_eV": null, "net_spin_μB": 1, "structure": "One Li lies between the sites, with 4 O at 1.78 to 2.06 Å and 4 Hf at 2.57 to 2.74 Å. One C lies between the sites, with 3 O at 1.35 to 1.36 Å and 3 Hf at 2.58 to 2.71 Å. A 3-fold site of O is empty, 2.65 Å from the Li and 2.49 Å from the C. Those two atoms are 5.00 Å apart. Its largest moments, in μB, are 0.58 on C, 0.11 on O and 0.10 on O.", "energy_eV": {"HSE06": 102.453}, "of_which_Kumagai_Oba_correction_eV": 3.398}, {"method": "HSE06", "charge": 5, "stable_for_fermi_levels_eV": [1.84, 2.62], "net_spin_μB": 0, "structure": "One Li lies between the sites, with 4 O at 1.75 to 2.18 Å and 4 Hf at 2.60 to 2.72 Å. One C lies between the sites, with 2 O at 1.29 to 1.31 Å and 2 Hf at 2.39 to 2.64 Å. A 3-fold site of O is empty, 2.62 Å from the Li and 2.12 Å from the C. Those two atoms are 4.34 Å apart.", "energy_eV": {"HSE06": 103.535}, "of_which_Kumagai_Oba_correction_eV": 2.393, "nearest_atoms": ["Li -0.49 -1.00 -2.00", "C 0.16 1.38 1.57", "O -0.04 0.57 2.56", "O -0.42 2.53 1.82", "O 0.67 0.31 -1.96", "O 0.24 -2.12 -3.20", "O -1.97 -0.06 -1.18", "O -0.18 -2.67 -0.63", "Hf 1.58 1.30 -0.35", "O 2.43 0.02 1.25", "Hf 1.19 -1.26 2.39", "Hf -1.69 -1.58 0.23", "O -1.61 0.06 -3.80", "O -0.63 -2.01 1.96", "O 2.25 2.66 1.12", "O -0.14 2.39 -0.74", "Hf -2.13 1.52 2.87", "O -2.59 -2.55 -1.47", "Hf 2.03 -1.02 -2.93", "Hf -0.96 -3.63 -2.47", "Hf -0.98 1.63 -2.49", "Hf -3.24 -1.06 -2.91", "O 2.12 -2.58 1.12", "O 1.69 2.66 3.71"], "next_state_found": {"method": "HSE06", "higher_by_eV": {"HSE06": 0.44}, "net_spin_μB": 0, "structure": "One O lies between the sites, with 1 C at 1.29 Å, 6 O at 2.22 to 2.83 Å and 3 Hf at 2.24 to 2.89 Å. One Li lies between the sites, with 4 O at 1.79 to 2.03 Å and 4 Hf at 2.50 to 2.78 Å. One C lies between the sites, with 2 O at 1.29 to 1.31 Å and 4 Hf at 2.55 to 2.83 Å. A 3-fold site of O is empty, 1.02 Å from the O, 3.49 Å from the Li and 2.28 Å from the C. A 3-fold site of O is empty, 2.03 Å from the O, 2.41 Å from the Li and 1.14 Å from the C. The two empty sites are 2.83 Å apart. Of the host's other atoms, these have drawn apart: Hf–O from 2.14 to 2.99 Å."}}, {"method": "HSE06", "charge": 4, "stable_for_fermi_levels_eV": null, "net_spin_μB": 1, "structure": "One Li lies between the sites, with 4 O at 1.80 to 2.02 Å and 4 Hf at 2.49 to 2.78 Å. One C lies between the sites, with 2 O at 1.38 to 1.39 Å and 3 Hf at 2.32 to 2.62 Å. A 3-fold site of O is empty, 2.41 Å from the Li and 1.03 Å from the C. Those two atoms are 2.97 Å apart. Of the host's other atoms, these have drawn apart: Hf–O from 2.14 to 3.10 Å. Its largest moments, in μB, are 0.54 on C, 0.11 on O and 0.10 on O.", "energy_eV": {"HSE06": 106.225}, "of_which_Kumagai_Oba_correction_eV": 1.549}, {"method": "HSE06", "charge": 3, "stable_for_fermi_levels_eV": null, "net_spin_μB": 0, "structure": "One C lies between the sites, with 2 O at 1.44 to 1.50 Å and 4 Hf at 2.43 to 2.73 Å. One Li lies between the sites, with 5 O at 1.81 to 2.29 Å and 4 Hf at 2.66 to 2.84 Å. A 3-fold site of O is empty, 1.17 Å from the C and 2.68 Å from the Li. Those two atoms are 2.60 Å apart. Of the host's other atoms, these have drawn apart: Hf–O from 2.25 to 2.94 Å.", "energy_eV": {"HSE06": 108.827}, "of_which_Kumagai_Oba_correction_eV": 0.906}, {"method": "HSE06", "charge": 2, "stable_for_fermi_levels_eV": null, "net_spin_μB": 1, "structure": "One C lies 0.78 Å from a 3-fold site of O, with 1 O at 1.41 Å, 3 Hf at 2.27 to 2.42 Å and 1 Li at 2.28 Å. One Li lies between the sites, with 5 O at 1.81 to 2.32 Å, 1 C at 2.28 Å and 3 Hf at 2.64 to 2.66 Å. Those two atoms are 2.28 Å apart. Of the host's other atoms, these have drawn apart: O–Hf from 2.14 to 2.82 Å. Its largest moments, in μB, are 0.62 on C and 0.12 on O.", "energy_eV": {"HSE06": 111.454}, "of_which_Kumagai_Oba_correction_eV": 0.444}, {"method": "HSE06", "charge": 1, "stable_for_fermi_levels_eV": [2.62, 2.65], "net_spin_μB": 0, "structure": "One C lies 0.44 Å from a 4-fold site of O, with 1 O at 1.59 Å, 4 Hf at 2.12 to 2.33 Å and 1 Li at 2.25 Å. One Li lies between the sites, with 5 O at 1.85 to 2.39 Å, 1 C at 2.25 Å and 5 Hf at 2.60 to 2.81 Å. Those two atoms are 2.25 Å apart.", "energy_eV": {"HSE06": 114.025}, "of_which_Kumagai_Oba_correction_eV": 0.131, "nearest_atoms": ["C 0.80 -0.73 -0.29", "Li -0.80 0.73 0.29", "O -0.64 -1.00 -0.90", "O -1.58 -0.36 1.56", "O -2.00 2.16 0.49", "O 0.70 1.92 -0.49", "Hf -0.35 -1.95 1.01", "Hf 0.24 0.49 -2.07", "Hf 1.84 0.74 1.20", "Hf 2.21 -2.25 -1.37", "O 0.26 1.83 2.13", "O -1.61 1.41 -2.11", "Hf -3.32 0.75 1.30", "O 0.69 -3.48 -0.34", "Hf -0.32 3.42 0.79", "O 1.71 -0.79 -2.92", "O 0.76 -0.83 2.53"], "next_state_found": {"method": "HSE06", "higher_by_eV": {"HSE06": 0.44}, "net_spin_μB": 2, "structure": "One Li lies between the sites, with 4 O at 1.81 to 2.30 Å, 1 C at 2.24 Å and 3 Hf at 2.52 to 2.73 Å. One C lies on a 3-fold site of O, with 3 Hf at 2.16 to 2.33 Å, 1 Li at 2.24 Å and 6 O at 2.64 to 2.78 Å. Those two atoms are 2.24 Å apart. Its largest moments, in μB, are 1.43 on C."}}, {"method": "HSE06", "charge": 0, "stable_for_fermi_levels_eV": [2.65, 2.82], "net_spin_μB": 1, "structure": "One C lies on a 4-fold site of O, with 1 Li at 2.09 Å, 4 Hf at 2.17 to 2.31 Å and 5 O at 2.64 to 2.78 Å. One Li lies between the sites, with 4 O at 1.83 to 2.16 Å, 1 C at 2.09 Å and 2 Hf at 2.44 to 2.55 Å. Those two atoms are 2.09 Å apart. Its largest moments, in μB, are 0.69 on C and 0.10 on Hf.", "energy_eV": {"HSE06": 116.67}, "of_which_Kumagai_Oba_correction_eV": 0, "nearest_atoms": ["C -0.92 -0.47 0.18", "Li 0.92 0.47 -0.18", "O 1.81 -0.99 -0.82", "O 1.22 1.54 -1.72", "O 1.32 -0.08 1.79", "O 0.77 2.39 0.81", "Hf -0.54 1.04 1.69", "Hf -2.60 -1.60 1.12", "Hf 0.00 -2.09 -1.08", "Hf -2.19 0.52 -1.47", "Hf 3.05 0.51 -1.57", "O -1.60 2.07 -0.05", "O -3.39 -0.95 -0.76", "O -0.62 -0.61 -2.51", "O -1.51 -0.56 2.83", "O -1.54 -3.23 -0.08", "O 0.79 -2.72 0.82", "Hf 2.49 -1.64 1.11", "Hf 0.01 3.12 -1.05"], "next_state_found": {"method": "HSE06", "higher_by_eV": {"HSE06": 0.26}, "net_spin_μB": 1, "structure": "One Li lies between the sites, with 3 O at 1.80 to 1.94 Å, 1 C at 2.10 Å and 4 Hf at 2.57 to 2.83 Å. One C lies on a 4-fold site of O, with 1 Li at 2.10 Å, 4 Hf at 2.18 to 2.29 Å and 5 O at 2.60 to 2.82 Å. Those two atoms are 2.10 Å apart. Its largest moments, in μB, are 0.68 on C."}}, {"method": "HSE06", "charge": -1, "stable_for_fermi_levels_eV": [2.82, 5.69], "net_spin_μB": 0, "structure": "One C lies on a 4-fold site of O, with 1 Li at 2.12 Å, 4 Hf at 2.13 to 2.18 Å and 3 O at 2.67 to 2.73 Å. One Li lies between the sites, with 4 O at 1.81 to 2.14 Å, 1 C at 2.12 Å and 3 Hf at 2.41 to 2.81 Å. Those two atoms are 2.12 Å apart.", "energy_eV": {"HSE06": 119.494}, "of_which_Kumagai_Oba_correction_eV": 0.053, "nearest_atoms": ["C -0.94 -0.47 0.17", "Li 0.94 0.47 -0.17", "O 1.84 -0.98 -0.77", "O 1.27 1.54 -1.69", "Hf -0.52 0.96 1.69", "O 1.38 -0.09 1.84", "O 0.82 2.35 0.83", "Hf -2.51 -1.58 1.12", "Hf 0.01 -2.05 -0.99", "Hf -2.10 0.49 -1.40", "Hf 3.10 0.51 -1.53", "O -3.41 -0.94 -0.73", "O -1.57 2.12 -0.02", "O -0.55 -0.62 -2.52", "O -1.48 -0.57 2.90", "O -1.50 -3.26 -0.03", "Hf 0.05 3.11 -1.01", "Hf 2.53 -1.65 1.15"], "next_state_found": {"method": "HSE06", "higher_by_eV": {"HSE06": 0.07}, "net_spin_μB": 0, "structure": "One Li lies between the sites, with 3 O at 1.81 to 1.98 Å, 1 C at 2.10 Å and 4 Hf at 2.52 to 2.73 Å. One C lies on a 4-fold site of O, with 1 Li at 2.10 Å, 4 Hf at 2.13 to 2.19 Å and 4 O at 2.66 to 2.76 Å. Those two atoms are 2.10 Å apart."}}, {"method": "HSE06", "charge": -2, "stable_for_fermi_levels_eV": null, "net_spin_μB": 1, "structure": "One Li lies between the sites, with 3 O at 1.81 to 2.07 Å, 1 C at 2.07 Å and 6 Hf at 2.52 to 2.81 Å. One C lies on a 4-fold site of O, with 1 Li at 2.07 Å, 4 Hf at 2.13 to 2.18 Å and 4 O at 2.67 to 2.75 Å. Those two atoms are 2.07 Å apart. Its largest moments, in μB, are 0.22 on Hf, 0.16 on Li and 0.12 on Hf.", "energy_eV": {"HSE06": 125.37}, "of_which_Kumagai_Oba_correction_eV": 0.268}, {"method": "HSE06", "charge": -3, "stable_for_fermi_levels_eV": null, "net_spin_μB": 0, "structure": "One Li lies between the sites, with 3 O at 1.82 to 2.16 Å, 1 C at 2.05 Å and 6 Hf at 2.53 to 2.75 Å. One C lies on a 4-fold site of O, with 1 Li at 2.05 Å, 4 Hf at 2.12 to 2.17 Å and 4 O at 2.67 to 2.74 Å. Those two atoms are 2.05 Å apart.", "energy_eV": {"HSE06": 131.206}, "of_which_Kumagai_Oba_correction_eV": 0.661}, {"method": "HSE06", "charge": -4, "stable_for_fermi_levels_eV": null, "net_spin_μB": 1, "structure": "One C lies on a 4-fold site of O, with 4 Hf at 2.13 to 2.18 Å, 1 Li at 2.23 Å and 3 O at 2.66 to 2.75 Å. One Li lies between the sites, with 4 O at 1.91 to 2.06 Å, 1 C at 2.23 Å and 3 Hf at 2.44 to 2.72 Å. Those two atoms are 2.23 Å apart. Its largest moments, in μB, are 0.19 on Hf.", "energy_eV": {"HSE06": 137.511}, "of_which_Kumagai_Oba_correction_eV": 1.108}, {"method": "HSE06", "charge": -5, "stable_for_fermi_levels_eV": null, "net_spin_μB": 0, "structure": "One C lies on a 4-fold site of O, with 4 Hf at 2.13 to 2.24 Å, 1 Li at 2.22 Å and 3 O at 2.66 to 2.76 Å. One Li lies between the sites, with 4 O at 1.92 to 2.04 Å, 1 C at 2.22 Å and 3 Hf at 2.46 to 2.71 Å. Those two atoms are 2.22 Å apart.", "energy_eV": {"HSE06": 143.773}, "of_which_Kumagai_Oba_correction_eV": 1.751}], "search": {"charges_tried": [-5, -4, -3, -2, -1, 0, 1, 2, 3, 4, 5, 6, 7, 8], "r2SCAN_relaxations_in_the_small_cell": 917, "r2SCAN_relaxations_in_the_main_cell": 97, "HSE06_relaxations": 55}, "host_crystal": {"lattice": "relaxed in r²SCAN", "primitive_cell_Å": ["5.1140 0.0000 -0.0063", "0.0000 5.1815 0.0000", "-0.8642 0.0000 5.2243"], "atoms_Å": ["Hf 0.8923 0.2168 1.5230", "Hf 3.3574 4.9648 3.6950", "Hf 3.7896 2.8075 1.0828", "Hf 0.4602 2.3740 4.1351", "O -0.1845 3.8465 2.7241", "O 4.4343 1.3350 2.4938", "O 4.0022 1.2557 5.1060", "O 0.2476 3.9258 0.1120", "O 1.6318 0.8613 3.4243", "O 2.6180 4.3202 1.7937", "O 2.1859 3.4521 4.4058", "O 2.0639 1.7294 0.8121"], "static_permittivity_in_r2SCAN_xx_yy_zz": [19.8, 18.3, 15.0], "supercells": {"small": {"atoms": 96, "nearest_image_Å": 10.6}, "main": {"atoms": 144, "nearest_image_Å": 12.4, "matrix": [[-1, 2, -1], [1, 2, 1], [2, -1, -1]], "k_point": [0.23, -0.23, -0.208]}, "large": {"atoms": 288, "nearest_image_Å": 15.9}}}, "notes_on_the_results": {"notes_with_values_in_HSE06_unless_they_name_another_method": ["C_O–Li_i(+7) has more of the host's atoms off their sites than at -1, so its further carriers may be held by the rearranged host as much as by the defect.", "C_O–Li_i(+7) has a charge correction of 4.5 eV, so its energy is less sure.", "C_O–Li_i(+7) fits a point charge poorly, so its correction may be off by 0.3 eV, by a rough estimate.", "C_O–Li_i(+5) fits a point charge poorly, so its correction may be off by 0.2 eV, by a rough estimate.", "C_O(+6) has more of the host's atoms off their sites than at -2, so its further carriers may be held by the rearranged host as much as by the defect.", "C_O(+6) has a charge correction of 3.3 eV, so its energy is less sure.", "C_O(+6) fits a point charge poorly, so its correction may be off by 0.2 eV, by a rough estimate.", "Li_i(-1) has more electrons than such parts usually hold, near the conduction band, so some may be the host's own.", "In HSE06 the host traps a hole by itself, 0.10 eV from the band's edge, so a further one that a defect holds no more than 0.05 eV deeper isn't counted."]}, "run_times": ["search of many r²SCAN relaxations, four at a time, in the small cell, 18 runs (96 to 97 atoms): 2,297 to 5,640 s each on 16 vCPUs (AMD EPYC, Intel Xeon).", "r²SCAN relaxation, in the main cell, 98 runs: 79 to 860 s each on 8 vCPUs (AMD EPYC, Intel Xeon).", "HSE06 band edges, in the primitive cell (12 atoms): 17 s on 32 vCPUs (AMD EPYC).", "r²SCAN band edges, in the primitive cell, 2 runs (12 atoms): 8 to 42 s each on 32 vCPUs (AMD EPYC).", "HSE06 relaxation, in the main cell, 56 runs: 7 to 26 s each on one H100.", "r²SCAN relaxation, in the large cell: 94 s on 32 vCPUs (AMD EPYC).", "r²SCAN relaxation, in the large cell, 7 runs: 8 to 14 s each on one H100.", "PBE0 relaxation, in the main cell, 8 runs: 7 to 14 s each on one H100.", "PBE0 band edges, in the primitive cell (12 atoms): 15 s on 32 vCPUs (AMD EPYC)."]}